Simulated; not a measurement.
{"formula": "CoP2O7", "space_group": "P-1", "property": "orbital make-up of the electronic states", "method": {"name": "r²SCAN+U (U = 2.3 eV on Co), with Löwdin's projections of the states", "program": "our DFT code", "known_error": "In our tests on eleven compounds of Cr to Ni, VASP's U, which acts on other orbitals than our DFT code's, gave the d states 1 to 9 points more of the valence edge, in one made the lowest empty state another band's, and moved the d states' centre up by up to 0.4 eV and the anion's p down by up to 0.6 in the five where those were compared, while another choice of orbitals often changes a share by 10 to 60% of itself."}, "notes": ["Our DFT code projects the states on free atoms' orbitals, made orthogonal by Löwdin's method, and our own script averages over energy, so counts and shares are approximate.", "A shell's centre is the mean energy of the middle 80% of its filled states, over all its element's atoms, and its marks are the means around their 10% and 90% points. Its count includes its share of the bonds, so a formally empty shell has one too.", "What a shell has below the lowest energy that is counted, as in the 2s bands of N, O and F, is left out, so its count can be short.", "Energies are from the valence-band top, and states are counted down to −12 eV. A shell may have gaps between its marks, so its centre is a mean and needn't be a level. Weight in a distant band can pull a mark far out, and the centre too.", "The U lowers the filled states of the shell that it acts on and raises the empty ones, so these figures depend on its size.", "The shares of the highest filled and the lowest empty state are means over any states that are degenerate with them. Those within 0.3 eV can differ, since a flatter band nearby can outweigh that state.", "The rest of the states lies in shells that aren't named, such as most elements' outer s, or in no orbital, as between the atoms. Most metals' empty p shells aren't projected on, so their neighbours' counts and shares take in part of that weight.", "The remaining notes are on the crystal's structure and ground state.", "In our tests on oxides, the gap in r²SCAN with a U missed measured ones by 0.5 eV on average, and was about as often too wide as too narrow.", "r²SCAN+U can choose the wrong magnetic order, or give one to a crystal that really has none."], "caution": "The crystal's structure or ground state is in some doubt; see the notes after the results.", "structure": {"cell": {"a": 4.72, "b": 6.676, "c": 8.177, "alpha": 65.84, "beta": 89.98, "gamma": 89.97}, "sites": [["Co", "2i", 0.2498, 0.2432, 0.2471], ["P", "2i", 0.2513, 0.0849, 0.6617], ["P", "2i", 0.2523, 0.4278, 0.833], ["O", "2i", 0.0605, 0.9751, 0.3361], ["O", "2i", 0.0693, 0.6199, 0.7134], ["O", "2i", 0.3784, 0.1949, 0.4745], ["O", "2i", 0.2583, 0.2709, 0.7328], ["O", "2i", 0.1243, 0.2947, 1.017], ["O", "2i", 0.4384, 0.511, 0.159], ["O", "2i", 0.4333, 0.8986, 0.791]], "relaxed_in": "r²SCAN+U (U = 2.3 eV on Co)", "starting_structure": "a calculated one from the Alexandria database"}, "values": {"filled_shells": {"Co 3d": {"electrons_per_atom": 6.9, "centre_eV": -3.75, "lower_mark_eV": -6.4, "upper_mark_eV": -1.1}, "P 3p": {"electrons_per_atom": 1.1, "centre_eV": -5.47, "lower_mark_eV": -9.5, "upper_mark_eV": -2.0}, "O 2p": {"electrons_per_atom": 5.0, "centre_eV": -3.05, "lower_mark_eV": -7.1, "upper_mark_eV": -0.5}}, "shares_within_0.3_eV_of_the_valence_band_top_percent": {"O 2p": 86, "Co 3d": 11, "P 3p": 1, "the rest": 2}, "shares_within_0.3_eV_of_the_conduction_band_bottom_percent": {"Co 3d": 67, "O 2p": 28, "P 3p": 2, "the rest": 4}, "shares_of_the_highest_filled_state_percent": {"O 2p": 85, "Co 3d": 13, "P 3p": 1, "the rest": 1}, "shares_of_the_lowest_empty_state_percent": {"Co 3d": 78, "O 2p": 19, "P 3p": 2, "the rest": 1}}, "ground_state": {"method": "r²SCAN+U", "program": "our DFT code", "energy_above_hull_meV_per_atom": 123, "magnetic_order": "antiferromagnetic"}, "notes_on_the_results": {"notes": ["The remaining notes are on the crystal's structure and ground state.", "The crystal's relaxation moved far from the starting structure.", "The electrons with a U may settle in several states, and this is the lowest that a search found in this cell.", "In r²SCAN+U, the closest state found with a higher spin on all of its Co lies 117 meV per such Co above the ground state. The balance between spin states depends strongly on the U, so the real crystal may be in another.", "Its competing phases had fewer starts in their searches, so one with Co may have a lower state too, which would raise the energy above the hull."]}, "run_times": {"this_property": ["Our DFT code, r²SCAN+U single point with density of states (40 atoms, 4×4×4 k-mesh, 8×8×8 k-mesh for the density of states, spin-polarised): 4.7 min on 16 vCPUs (Intel Xeon)."]}}